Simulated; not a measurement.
{"formula": "PdCuGa4", "space_group": "I4/mcm", "property": "plasma frequency and Fermi velocity", "method": {"name": "r²SCAN", "program": "The DFT code and BoltzTraP2 26.3.1", "known_error": "In our tests on 28 metals, its plasma frequencies missed the measured ones by 13% in the median and were mostly too high, most of all in the magnets Fe and FeSn, at 1.7 and 2.6 times the measured."}, "notes": ["The sums over the Fermi surface are at 300 K, without spin–orbit coupling. The plasma frequency is Drude's, unscreened. All electrons are taken to have one mean free path λ, which isn't calculated. Correlations that make electrons heavier are left out."], "caution": "Some of these results are doubtful; see the notes after them.", "values": {"plasma_frequency_eV": 6.77, "rms_fermi_velocity_1e5_m_per_s": 8.57, "resistivity_times_mean_free_path_1e-16_ohm_m2": 9.67, "lowest_plasma_frequency_eV": 6.76, "highest_plasma_frequency_eV": 6.8, "resistivity_times_mean_free_path_along_best_axis_1e-16_ohm_m2": 9.5, "resistivity_times_mean_free_path_along_worst_axis_1e-16_ohm_m2": 9.75}, "structure": {"cell": {"a": 6.081, "c": 10.29}, "sites": [["Pd", "4a", 0, 0, 0.25], ["Cu", "4c", 0, 0, 0], ["Ga", "16l", 0.153, 0.653, 0.1297]], "relaxed_in": "r²SCAN", "starting_structure": "a calculated one from the Alexandria database"}, "ground_state": {"method": "r²SCAN", "program": "dft", "energy_above_hull_meV_per_atom": 66, "magnetic_order": "none"}, "notes_on_the_results": {"notes": ["The plasma frequency is 6.76 eV in the ab plane and 6.80 along c, with a root mean square of 6.77. On their own k-mesh, these sums have 0.38 states per eV and atom at the Fermi level.", "The resistivity times λ is 9.75 × 10⁻¹⁶ Ω m² in the ab plane and 9.50 along c, with a harmonic mean of 9.67.", "A check of the slopes at some points suggests that the interpolation makes the plasma frequency about 4% too low."]}, "run_times": {"this_property": ["r²SCAN single point with band energies (12 atoms, 245 k-points, bands at 50 k-points): 20 s on 4 vCPUs (AMD EPYC).", "r²SCAN single point with band energies, 26 runs (12 atoms, 245 k-points): from 11 s (bands at 114 k-points) to 57 s (bands at 1,205 k-points) on 16 vCPUs (AMD EPYC), summing to 15 min.", "BoltzTraP2, band interpolation and Boltzmann transport, 5 runs (12 atoms): from 8 s (6 bands, 50 irreducible k-points) to 25 s (7 bands, 1,724 irreducible k-points) on 4 vCPUs (AMD EPYC), summing to 69 s.", "BoltzTraP2, band interpolation and Boltzmann transport, 2 runs (12 atoms, 7 bands): 2.2 min (4,600 irreducible k-points) and 16 min (13,260 irreducible k-points) on 32 vCPUs.", "Together these used 14 vCPU-hours."]}}